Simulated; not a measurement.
{"material": "amorphous Zr₀.₉Dy₀.₁O₁.₉₅ on GaN", "family": "amorphous insulators on GaN and silicon carbide", "design": {"channel": "GaN", "host": "Zr", "guest": "Dy", "share": 0.1, "nitrogen": 0}, "what": "one cell of amorphous Zr₀.₉Dy₀.₁O₁.₉₅", "formula": "Dy4Zr31O68", "method": "Quenched from the melt with the learned potential PET-MAD, which also gave the vibrations, and relaxed with its cell in r²SCAN (our DFT code). The gap with vibrations is from one snapshot, so its difference from the gap at rest is noisy. A gap is at Γ. It passes over one filled level for every 20 anions, and up to as many empty ones that are spread over fewer than ten atoms. The optical permittivity is from r²SCAN in VASP.", "check_against_measurements": {"summary": "Barriers for holes were compared with 18 photoemission values from three groups, mostly of simple oxides on GaN. A change of insulator within one group's values was 0.63 eV off, against 1.03 eV for predicting no change, but among the metal oxides alone it was hardly better than predicting no change. Barriers for electrons failed the same check (1.6 eV off, no better than no change), and oxynitrides, the interface's own dipole and the other properties are unchecked.", "properties": {"barrier for holes": {"bar": "missed, with an error in a change of 0.63 eV, where 0.5 was allowed and predicting no change gives 1.03", "least_change_taken_as_resolved": "0.65 eV"}}, "failed": {"barrier for electrons": "an error in a change of 1.63 eV, against a bar of 0.50 and 1.60 for predicting no change"}}, "known_limit": "Against 12 measured cases on GaN and SiC, ten of this method's conduction edges were within about 0.8 eV, as often high as low. MgO's was about 3 eV too low, and that of an oxide of Al and Ti 1.5 eV too high. So a change in the barrier for electrons between insulators was no better than predicting none. Where our DFT code holds a lanthanide's 4f shell in the core, it uses pslibrary's PAW files with an added f projector. That projector was set by agreement with VASP, so a repeat in VASP isn't wholly independent.", "caveats": ["The learned potential treated Dy as Y. DFT has Dy with its 4f shell in the core, so the edges leave out any 4f levels.", "By our own rule, a cell is partly crystallised if its cations' strongest Bragg peak is over half a perfect crystal's. Glassy ones have 0.15 to 0.4 of it, and some lie between.", "The hybrid's gaps of these glasses can miss those of real films by about 2 eV either way. Silica's is 9.9 eV against a measured 8.9 (Afanas'ev and Stesmans, 2000), and MgO's barriers on GaN are 2.3 eV for holes and 0.1 for electrons, against a measured 1.2 and 2.8 (Supardan and colleagues, 2019)."], "quench_ps": 13.8, "partly_crystallised": false, "density_g_cm3": 5.453, "optical_permittivity_zz": 4.325, "gap_ev": {"r2scan": 4.082, "hse06": 5.132, "dielectric_dependent_pbe0": 5.718, "dielectric_dependent_pbe0_with_vibrations": 5.356}, "cations": {"Dy": {"anions_around": 7.25, "median_bond_angstrom": 2.311}, "Zr": {"anions_around": 6.161, "median_bond_angstrom": 2.123}}, "largest_force_left_ev_angstrom": 0.058, "structure_from_learned_potential": {"lattice_angstrom": [[11.187, 0.0, 0.0], [0.0, 11.187, 0.0], [0.0, 0.0, 11.187]], "sites_fractional": [["O", 0.8779, 0.224, 0.8298], ["Zr", 0.7062, 0.3683, 0.204], ["Zr", 0.1191, 0.9979, 0.1636], ["O", 0.8302, 0.7309, 0.6321], ["Zr", 0.6042, 0.0578, 0.0427], ["O", 0.413, 0.1835, 0.7444], ["O", 0.1719, 0.808, 0.7302], ["Zr", 0.9696, 0.8569, 0.9689], ["O", 0.3798, 0.3627, 0.0366], ["O", 0.484, 0.8439, 0.3577], ["Zr", 0.7987, 0.3866, 0.7632], ["O", 0.4568, 0.1803, 0.302], ["O", 0.1539, 0.9103, 0.99], ["O", 0.9282, 0.5093, 0.7462], ["Zr", 0.3525, 0.2283, 0.1618], ["Zr", 0.448, 0.8087, 0.5664], ["O", 0.3459, 0.9606, 0.4796], ["O", 0.5646, 0.8807, 0.0065], ["Zr", 0.2853, 0.836, 0.3555], ["O", 0.8523, 0.8545, 0.3655], ["O", 0.1479, 0.5575, 0.8219], ["Zr", 0.7427, 0.8093, 0.5087], ["O", 0.4454, 0.1462, 0.0248], ["O", 0.2488, 0.2539, 0.4873], ["O", 0.3622, 0.6931, 0.2265], ["O", 0.6163, 0.3705, 0.8128], ["O", 0.9628, 0.8698, 0.1479], ["O", 0.7864, 0.0199, 0.9912], ["O", 0.1073, 0.4788, 0.5628], ["O", 0.5662, 0.9839, 0.2055], ["Zr", 0.5388, 0.7999, 0.8483], ["Zr", 0.7887, 0.0582, 0.8055], ["Zr", 0.7804, 0.217, 0.4961], ["O", 0.6108, 0.1315, 0.8633], ["O", 0.6892, 0.1921, 0.1356], ["O", 0.7843, 0.6354, 0.4137], ["O", 0.5211, 0.6483, 0.0637], ["Zr", 0.263, 0.901, 0.8372], ["O", 0.0093, 0.6262, 0.2601], ["Zr", 0.9896, 0.4588, 0.1979], ["O", 0.0421, 0.375, 0.341], ["O", 0.7128, 0.3538, 0.3911], ["O", 0.0825, 0.7054, 0.0119], ["O", 0.5859, 0.692, 0.5313], ["O", 0.9555, 0.9825, 0.8136], ["Zr", 0.9707, 0.9896, 0.4261], ["Dy", 0.2047, 0.6264, 0.6423], ["O", 0.1221, 0.9177, 0.3358], ["O", 0.1722, 0.2773, 0.9194], ["Zr", 0.2472, 0.7389, 0.0702], ["Zr", 0.408, 0.3077, 0.4367], ["O", 0.5671, 0.4991, 0.2879], ["Zr", 0.6382, 0.5284, 0.4508], ["Zr", 0.0649, 0.1675, 0.8398], ["O", 0.8573, 0.9478, 0.5753], ["Zr", 0.5392, 0.0321, 0.3842], ["O", 0.2827, 0.8941, 0.1772], ["O", 0.7074, 0.0895, 0.3921], ["Zr", 0.5451, 0.0751, 0.6862], ["Zr", 0.2302, 0.4439, 0.9288], ["O", 0.9547, 0.7494, 0.8251], ["O", 0.3801, 0.4303, 0.8133], ["O", 0.0947, 0.2161, 0.6689], ["O", 0.7072, 0.4851, 0.6217], ["Zr", 0.5253, 0.8001, 0.1792], ["Zr", 0.8687, 0.7278, 0.2301], ["O", 0.2027, 0.1511, 0.1869], ["O", 0.0567, 0.4632, 0.0295], ["Dy", 0.2438, 0.0931, 0.6068], ["O", 0.6309, 0.6501, 0.8536], ["Zr", 0.0655, 0.3173, 0.5126], ["Zr", 0.9737, 0.5821, 0.9075], ["O", 0.5895, 0.936, 0.5454], ["Dy", 0.5306, 0.5243, 0.7175], ["Zr", 0.987, 0.8411, 0.6665], ["Zr", 0.4362, 0.5108, 0.152], ["O", 0.8888, 0.3501, 0.5824], ["O", 0.6856, 0.7338, 0.1938], ["O", 0.2061, 0.0606, 0.7979], ["O", 0.8518, 0.7029, 0.0268], ["Zr", 0.6977, 0.596, 0.026], ["O", 0.0881, 0.9733, 0.5642], ["O", 0.0164, 0.0933, 0.0218], ["Zr", 0.8745, 0.1363, 0.1212], ["O", 0.6005, 0.4327, 0.0729], ["O", 0.3626, 0.7877, 0.9401], ["O", 0.2802, 0.5616, 0.0603], ["O", 0.4786, 0.4467, 0.5281], ["Dy", 0.9174, 0.5641, 0.5576], ["O", 0.8081, 0.4827, 0.928], ["O", 0.049, 0.7106, 0.5617], ["O", 0.4211, 0.9307, 0.7275], ["O", 0.6579, 0.9237, 0.7734], ["O", 0.7166, 0.1561, 0.6571], ["O", 0.8073, 0.5229, 0.1812], ["O", 0.8797, 0.3094, 0.161], ["Zr", 0.4748, 0.2815, 0.8815], ["O", 0.966, 0.0731, 0.2544], ["O", 0.3545, 0.382, 0.2716], ["O", 0.4277, 0.6995, 0.7152], ["O", 0.3087, 0.7179, 0.4915], ["O", 0.4959, 0.1621, 0.5248], ["O", 0.9463, 0.1654, 0.4635]]}, "structure_after_r2scan": {"lattice_angstrom": [[11.065, -0.25, 0.276], [-0.25, 11.22, 0.335], [0.276, 0.335, 11.222]], "sites_fractional": [["O", 0.8792, 0.2142, 0.8231], ["Zr", 0.6824, 0.3378, 0.2219], ["Zr", 0.1137, 0.9946, 0.1502], ["O", 0.8379, 0.7211, 0.6228], ["Zr", 0.597, 0.0591, 0.0358], ["O", 0.4113, 0.184, 0.741], ["O", 0.1596, 0.7954, 0.7463], ["Zr", 0.9706, 0.8367, 0.9644], ["O", 0.371, 0.3593, 0.0384], ["O", 0.4642, 0.8574, 0.3771], ["Zr", 0.8048, 0.3782, 0.7561], ["O", 0.5087, 0.2251, 0.2894], ["O", 0.1566, 0.9044, 0.9929], ["O", 0.9367, 0.5054, 0.7361], ["Zr", 0.365, 0.226, 0.1701], ["Zr", 0.4641, 0.8079, 0.5728], ["O", 0.339, 0.0375, 0.4177], ["O", 0.563, 0.8812, 0.0249], ["Zr", 0.2621, 0.8837, 0.3862], ["O", 0.8552, 0.8647, 0.3626], ["O", 0.1527, 0.5465, 0.8246], ["Zr", 0.7509, 0.8089, 0.5068], ["O", 0.4419, 0.1515, 0.0221], ["O", 0.2639, 0.2738, 0.4846], ["O", 0.3738, 0.674, 0.2229], ["O", 0.6188, 0.3692, 0.8117], ["O", 0.9508, 0.8728, 0.1358], ["O", 0.7803, 0.0246, 0.9885], ["O", 0.1233, 0.4786, 0.563], ["O", 0.5379, 0.9998, 0.2075], ["Zr", 0.5442, 0.7714, 0.8857], ["Zr", 0.7866, 0.0476, 0.8054], ["Zr", 0.7954, 0.2212, 0.4901], ["O", 0.6053, 0.1249, 0.8533], ["O", 0.6893, 0.1909, 0.1154], ["O", 0.7992, 0.639, 0.4101], ["O", 0.543, 0.6548, 0.0594], ["Zr", 0.2664, 0.8926, 0.8287], ["O", 1.0, 0.6367, 0.238], ["Zr", 0.9682, 0.4643, 0.204], ["O", 0.0077, 0.4129, 0.3667], ["O", 0.7149, 0.3611, 0.4042], ["O", 0.0789, 0.6954, 0.0004], ["O", 0.5923, 0.6874, 0.5367], ["O", 0.9505, 0.9678, 0.8123], ["Zr", 0.9763, 0.9975, 0.4199], ["Dy", 0.2071, 0.624, 0.6462], ["O", 0.0981, 0.9113, 0.3201], ["O", 0.18, 0.2744, 0.8975], ["Zr", 0.236, 0.7334, 0.0867], ["Zr", 0.4317, 0.3303, 0.4288], ["O", 0.5444, 0.4725, 0.3105], ["Zr", 0.6478, 0.5296, 0.4461], ["Zr", 0.068, 0.1601, 0.8328], ["O", 0.8681, 0.9444, 0.5748], ["Zr", 0.5396, 0.0465, 0.3809], ["O", 0.2742, 0.8753, 0.1942], ["O", 0.7153, 0.1152, 0.3736], ["Zr", 0.5443, 0.0768, 0.6845], ["Zr", 0.2299, 0.4366, 0.9406], ["O", 0.9351, 0.7312, 0.8259], ["O", 0.3853, 0.4366, 0.8162], ["O", 0.0992, 0.2049, 0.6568], ["O", 0.7205, 0.485, 0.6126], ["Zr", 0.5133, 0.8053, 0.1996], ["Zr", 0.8522, 0.7325, 0.2323], ["O", 0.2139, 0.1364, 0.19], ["O", 0.0532, 0.4512, 0.037], ["Dy", 0.2622, 0.1036, 0.5998], ["O", 0.6442, 0.6335, 0.853], ["Zr", 0.0827, 0.3209, 0.51], ["Zr", 0.9824, 0.5674, 0.8969], ["O", 0.5993, 0.9423, 0.537], ["Dy", 0.5447, 0.5316, 0.7157], ["Zr", 0.988, 0.8285, 0.6647], ["Zr", 0.4287, 0.5126, 0.1578], ["O", 0.8964, 0.3421, 0.5889], ["O", 0.6633, 0.7482, 0.2539], ["O", 0.1988, 0.0472, 0.7921], ["O", 0.8292, 0.7047, 0.0415], ["Zr", 0.7033, 0.5673, 0.0209], ["O", 0.1174, 0.9608, 0.5381], ["O", 0.0204, 0.1015, 0.0152], ["Zr", 0.8725, 0.141, 0.1142], ["O", 0.5893, 0.4238, 0.0911], ["O", 0.3578, 0.7883, 0.9506], ["O", 0.28, 0.562, 0.0622], ["O", 0.4851, 0.4545, 0.5408], ["Dy", 0.9299, 0.5556, 0.5404], ["O", 0.818, 0.4637, 0.9291], ["O", 0.059, 0.7065, 0.5629], ["O", 0.3955, 0.9485, 0.6841], ["O", 0.6394, 0.9138, 0.7824], ["O", 0.7241, 0.1437, 0.6483], ["O", 0.7866, 0.5122, 0.1898], ["O", 0.8674, 0.3008, 0.189], ["Zr", 0.4645, 0.2804, 0.8738], ["O", 0.9615, 0.0721, 0.2433], ["O", 0.3384, 0.3761, 0.2683], ["O", 0.4422, 0.71, 0.7359], ["O", 0.3019, 0.7591, 0.5192], ["O", 0.4982, 0.1697, 0.5226], ["O", 0.9645, 0.1726, 0.4526]]}, "run_times": ["r²SCAN and HSE06 on the channel's crystal in our DFT code (4 atoms): 11 s on 16 vCPUs (Intel Xeon).", "melt, quench and vibrations of the glass with PET-MAD, 6 runs (103 atoms): 957 to 1,817 s each on 4 vCPUs (AMD EPYC, Intel Xeon).", "r²SCAN relaxation of the glass in our DFT code, 6 runs (103 atoms): 109 to 394 s each on 16 vCPUs (AMD EPYC, Intel Xeon).", "levels of the glass in our DFT code, once with HSE06 and twice with dielectric-dependent PBE0, 6 runs (103 atoms): 258 to 409 s each on 16 vCPUs (AMD EPYC, Intel Xeon).", "melt and quench of the insulator on the channel with PET-MAD, 10 runs (283 atoms): 874 to 2,782 s each on 16 vCPUs (AMD EPYC, Intel Xeon).", "r²SCAN relaxation of the stack in our DFT code, 10 runs (373 atoms): 318 to 993 s each on 16 vCPUs (AMD EPYC, Intel Xeon)."]}